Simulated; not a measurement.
{"formula": "MgScGaO4", "space_group": "Imma", "property": "orbital make-up of the electronic states", "method": {"name": "r²SCAN, with Löwdin's projections of the states", "program": "our DFT code", "known_error": "In our tests on 61 crystals, our DFT code and VASP agreed within 0.05 eV on a centre and 1 point on a share nine times in ten, but another choice of orbitals often changes a share by 10 to 60% of itself, and typically moves a centre by 0.1 eV, or by 0.3 for an early metal's d and 0.7 for a metal's p."}, "notes": ["Our DFT code projects the states on free atoms' orbitals, made orthogonal by Löwdin's method, and our own script averages over energy, so counts and shares are approximate.", "A shell's centre is the mean energy of the middle 80% of its filled states, over all its element's atoms, and its marks are the means around their 10% and 90% points. Its count includes its share of the bonds, so a formally empty shell has one too.", "What a shell has below the lowest energy that is counted, as in the 2s bands of N, O and F, is left out, so its count can be short.", "Energies are from the valence-band top, and states are counted down to −12 eV, or −17 for Ga 4s. A shell may have gaps between its marks, so its centre is a mean and needn't be a level. Weight in a distant band can pull a mark far out, and the centre too.", "The shares of the highest filled and the lowest empty state are means over any states that are degenerate with them. Those within 0.3 eV can differ, since a flatter band nearby can outweigh that state.", "The rest of the states lies in shells that aren't named, such as most elements' outer s, or in no orbital, as between the atoms. Most metals' empty p shells aren't projected on, so their neighbours' counts and shares take in part of that weight.", "The d shell of Sc is wide enough to take in part of the neighbours' states, so its weight in the filled states can be too high.", "The remaining notes are on the crystal's structure and ground state.", "The gap in r²SCAN is typically 20 to 30% too narrow, by our tests."], "structure": {"cell": {"a": 5.943, "b": 6.068, "c": 8.454}, "sites": [["Mg", "4c", 0.25, 0.25, 0.25], ["Sc", "4a", 0, 0, 0], ["Ga", "4e", 0, 0.25, 0.6293], ["O", "8h", 0, 0.007, 0.2468], ["O", "8i", 0.2435, 0.25, 0.0031]], "relaxed_in": "r²SCAN", "starting_structure": "a calculated one from the Alexandria database"}, "values": {"filled_shells": {"Sc 3d": {"electrons_per_atom": 1.2, "centre_eV": -2.51, "lower_mark_eV": -4.5, "upper_mark_eV": -1.1}, "Ga 4s": {"electrons_per_atom": 0.5, "centre_eV": -5.28, "lower_mark_eV": -5.8, "upper_mark_eV": -4.0}, "Ga 4p": {"electrons_per_atom": 0.8, "centre_eV": -3.17, "lower_mark_eV": -4.1, "upper_mark_eV": -1.9}, "O 2p": {"electrons_per_atom": 5.1, "centre_eV": -1.92, "lower_mark_eV": -4.2, "upper_mark_eV": -0.5}}, "shares_within_0.3_eV_of_the_valence_band_top_percent": {"O 2p": 97, "Sc 3d": 1, "the rest": 2}, "shares_within_0.3_eV_of_the_conduction_band_bottom_percent": {"Sc 3d": 44, "Ga 4s": 28, "O 2p": 4, "Ga 4p": 1, "the rest": 23}, "shares_of_the_highest_filled_state_percent": {"O 2p": 98, "the rest": 2}, "shares_of_the_lowest_empty_state_percent": {"Sc 3d": 41, "Ga 4s": 30, "O 2p": 2, "the rest": 27}}, "ground_state": {"method": "r²SCAN", "program": "our DFT code", "energy_above_hull_meV_per_atom": 36, "magnetic_order": "none"}, "run_times": {"this_property": ["Our DFT code, r²SCAN single point with density of states (14 atoms, 5×5×5 k-mesh, 12×12×12 k-mesh for the density of states): 20 s on 16 vCPUs (AMD EPYC)."]}}